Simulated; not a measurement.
{"formula": "Ho2Se3", "space_group": "Fddd", "property": "band gap", "method": {"name": "HSE06, without phonons or spin–orbit coupling", "program": "our DFT code", "known_error": "In our tests on six semiconductors with 4f electrons in the core, HSE06's gap was narrower than the measured one, mostly an edge of absorption, by 0.35 eV on average and by up to 0.6."}, "notes": ["Real 4f levels can lie within the gap, and absorb light below it.", "Coordinates of k are in the reciprocal axes of the conventional cell.", "The remaining notes are on the crystal's structure and ground state.", "Ho is calculated as trivalent, with its 4f electrons held in the core, so their moment and levels are left out. Its PAW file is pslibrary's, regenerated with an added f projector that was set by agreement with VASP."], "values": {"band_gap_eV": 1.97, "gap_type": "indirect", "valence_top_at": "Γ", "conduction_bottom_at": "zone-boundary point k = (0, 1, 0)", "least_direct_gap_eV": 2.0, "least_direct_gap_at": "Γ"}, "structure": {"origin_choice": 2, "cell": {"a": 8.101, "b": 11.363, "c": 24.185}, "sites": [["Ho", "16g", 0.125, 0.125, 0.0409], ["Ho", "16g", 0.125, 0.125, 0.3776], ["Se", "16e", 0.369, 0.125, 0.125], ["Se", "32h", 0.1185, 0.3731, 0.2064]], "relaxed_in": "r²SCAN+rVV10", "starting_structure": "a calculated one from the Materials Project"}, "ground_state": {"method": "r²SCAN+rVV10", "program": "our DFT code", "energy_above_hull_meV_per_atom": 0, "band_gap_eV": 1.56, "magnetic_order_without_4f_moments": "none"}, "run_times": {"this_property": ["Our DFT code, HSE06 single point with band energies (20 atoms, 25 k-points, bands at 4 k-points): 4.6 min on 32 vCPUs (AMD EPYC)."]}}